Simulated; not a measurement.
{"formula": "Ta2FePtSn2", "space_group": "I-42d", "property": "point defect", "of": {"defect": "interstitial H"}, "method": {"name": "r²SCAN supercell at one k-point, searched from several starting structures in PBEsol, corrected for its size, and set against HSE06's band edges", "program": "VASP 6.6.1, with our DFT code for the band edges and the permittivity, and pydefect 0.10.1 for the correction", "known_error": "Hydrogen's levels were 0.07 eV from measured ones on average in eight semiconductors; formation energies were 0.5 eV off for Schottky and Frenkel pairs, nearly all in halides, and a like calculation of neutral oxygen vacancies was 0.8 eV off."}, "notes": ["Charges from +1 to −1 were calculated, in a supercell of 60 atoms whose images lie 11.4 Å apart. There, at one mean-value k-point, away from Γ, VASP relaxed 13 defect structures with PBEsol, and then, with r²SCAN, the best at each charge that the defect held. A relaxation stops, often at its first step in the second functional, once it is predicted to gain under 4 meV more in the first or 8 meV in the second, and that gain is counted. One that runs out of steps may have up to 50 meV left. The size correction (after Kumagai and Oba) uses a static permittivity of 31 to 32 by axis.", "H₂ is taken as no richer than at 1000 K and 1 bar, and all else is at 0 K.", "Only its likeliest places were calculated, so a lower one may have been missed. Only the nearest neighbours are listed, so longer bonds may be left out. HSE06 may make the gap of a non-magnetic compound of Fe far too wide, as it does pyrite's by over 1 eV, so levels may lie nearer one edge or both than is given. The edges' error also passes into the formation energies of charged states, and of those with a shallow or localised carrier.", "The remaining notes are on the crystal's structure and ground state.", "r²SCAN puts the magnetic metals Cr, Fe and Co too low in energy beside many of their compounds, so one that has been made can seem unstable, most of all where that element is among its competing phases.", "In an intermetallic compound, boride, carbide or silicide of a transition metal, the gap in r²SCAN can be too wide as well as too narrow."], "caution": "The crystal's structure or ground state is in some doubt; see the notes after the results.", "structure": {"cell": {"a": 6.107, "c": 12.094}, "sites": [["Ta", "8d", 0.2348, 0.25, 0.125], ["Fe", "4a", 0, 0, 0], ["Pt", "4b", 0, 0, 0.5], ["Sn", "8d", 0.7638, 0.25, 0.125]], "relaxed_in": "r²SCAN", "starting_structure": "a calculated one from the Open Quantum Materials Database"}, "values": {"host_band_gap_eV": 1.4, "stable_charges": [1, -1], "transition_levels": [{"charges": "+1/-1", "above_valence_band_eV": 1.15, "below_conduction_band_eV": 0.25}], "formation_energy_with_fermi_level_at_valence_band_top_eV": {"+1": 0.39, "-1": 2.7}, "formation_energy_with_fermi_level_in_mid_gap_eV": 1.09, "growth_for_these_energies": {"favours_the_defect": "most", "chemical_potentials_from_elements_at_0_K_eV": {"H": -0.71}, "in_equilibrium_with": ["H₂ gas at 1000 K and 1 bar"]}}, "ground_state": {"method": "r²SCAN", "program": "our DFT code", "energy_above_hull_meV_per_atom": 9, "magnetic_order": "none"}, "notes_on_the_results": {"notes": ["Aligned by the mean electrostatic potential, HSE06's valence-band top lies 0.26 eV below r²SCAN's, and its conduction-band bottom 0.13 eV above r²SCAN's, whose gap is 1.01 eV with the supercell's settings. These values leave out spin–orbit coupling, which narrows the ground state's gap by 0.05 eV. Unless it is said below, a deep level stays put while those edges move, so its depth changes by that edge's shift.", "The level (+1/−1) takes more than one electron at once (negative U), and there the charge 0 lies 0.24 eV higher by a hydrogen-like estimate.", "At a charge of +1, it has 1 Fe at 1.56 Å. At a charge of −1, it has 1 Ta at 1.80 Å.", "The remaining notes are on the crystal's structure and ground state.", "The crystal lies 9 meV per atom above another structure of this formula, one from our own calculations in space group R3m."]}, "run_times": {"this_property": ["Our DFT code, r²SCAN single point (12 atoms, 75 k-points): 12 s on 4 vCPUs (AMD EPYC).", "Our DFT code, HSE06 single point with band energies (12 atoms, 75 k-points, bands at 3 k-points): 88 s on 16 vCPUs (AMD EPYC).", "Our DFT code, r²SCAN single point with band energies (12 atoms, 75 k-points, bands at 4 k-points): 9 s on 4 vCPUs (AMD EPYC).", "Our DFT code, r²SCAN DFPT Γ-point phonons, permittivity and Born charges with their ground state (12 atoms, 5×5×5 k-mesh, further k-points of its own for the field's response): 99 s on 16 vCPUs (AMD EPYC).", "pydefect, finite-size charge corrections, 13 runs: 2 to 3 s each on 4 vCPUs, summing to 27 s.", "Its runs, timed or not, include those on the perfect crystal, and any on an element, but not those behind its hull of competing phases."]}}